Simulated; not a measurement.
{"formula": "PrP2", "space_group": "P2_1/c", "property": "Bader charges", "method": {"name": "r²SCAN, with Bader's analysis of the density", "program": "our DFT code", "known_error": "In our tests on ten compounds of lanthanides with 4f in the core, our DFT code's charge on the lanthanide was 0.03 to 0.08 e higher than VASP's, and no other element's differed by more."}, "notes": ["Sites are numbered by element in the order of the structure's list, and are given only where an element's atoms differ by 0.05 e or more.", "A Bader charge is not an oxidation state: in a salt it's usually smaller, and in an alloy it also counts how the atoms share the space.", "Our own script averages the atoms' charges, and gives any maximum of the density on a bond between two like atoms of a non-metal or metalloid to those atoms.", "Electrons between the atoms, as in an electride, count as an atom's unless the density has a maximum there.", "The remaining notes are on the crystal's structure and ground state.", "Pr is calculated as trivalent, with its 4f electrons held in the core, so their moment and levels are left out. Its PAW file is pslibrary's, regenerated with an added f projector that was set by agreement with VASP."], "caution": "The crystal's structure or ground state is in some doubt; see the notes after the results.", "values": {"mean_charges_e": {"Pr": 1.69, "P": -0.84}, "charges_of_unlike_sites_e": {"P1": -0.62, "P2": -1.07}, "mean_basin_volumes_Å3": {"Pr": 20.0, "P": 23.3}}, "structure": {"cell": {"a": 4.074, "b": 6.634, "c": 10.229, "beta": 105.35}, "sites": [["Pr", "4e", 0.0798, 0.1846, 0.3577], ["P", "4e", 0.3073, 0.6205, 0.4544], ["P", "4e", 0.4662, 0.1629, 0.6615]], "relaxed_in": "r²SCAN", "starting_structure": "a calculated one from the Materials Project"}, "ground_state": {"method": "r²SCAN", "program": "our DFT code", "energy_above_hull_meV_per_atom": 17, "magnetic_order_without_4f_moments": "none"}, "notes_on_the_results": {"notes": ["The remaining notes are on the crystal's structure and ground state.", "Learned potentials relaxed some other structures of this formula and put them higher, and DFT didn't calculate them, so one may still be lower.", "The ground state's bands, in r²SCAN, touch or overlap only slightly, and that functional can close a real gap."]}, "run_times": {"this_property": ["Our DFT code, r²SCAN single point with Bader charges (12 atoms, 320 k-points): 12 s on 16 vCPUs (AMD EPYC)."]}}